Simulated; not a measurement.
{"formula": "Zr4TiZn3", "space_group": "P4/mmm", "property": "magnetic ordering temperature, exchange couplings and magnons", "method": {"name": "r²SCAN linear response, with a classical Monte Carlo", "program": "The DFT code and UppASD 6.0.2"}, "notes": ["The spins are turned slightly, with all the electrons free to relax, and the energy is mapped on E = −Σ J e·e over pairs of unit vectors, so a positive J favours parallel spins.", "The Curie–Weiss temperature is much rougher than an ordering temperature, and can have the wrong sign where couplings compete.", "A coupling's neighbours are the number of such pairs that an atom of its first site has, on average."], "caution": "Some of these results are doubtful; see the notes after them.", "structure": {"cell": {"a": 3.342, "c": 13.624}, "sites": [["Zr", "2g", 0, 0, 0.1322], ["Zr", "2g", 0, 0, 0.378], ["Ti", "1c", 0.5, 0.5, 0], ["Zn", "1d", 0.5, 0.5, 0.5], ["Zn", "2h", 0.5, 0.5, 0.2548]], "relaxed_in": "r²SCAN", "starting_structure": "a calculated one from the Alexandria database"}, "values": {"neel_temperature_K": 486, "mean_field_temperature_K": 804, "curie_weiss_temperature_K": -649, "model_keeps_the_order": true, "magnon_bandwidth_meV": 209, "fastest_magnon_speed_km_per_s": 76, "mean_spins_with_what_they_induce_μB": {"Ti": 2.28}, "chief_couplings": [{"pair": "Ti–Ti", "distance_Å": 3.34, "neighbours": 4, "spins": "opposed", "J_meV": -44.6}, {"pair": "Ti–Ti", "distance_Å": 4.73, "neighbours": 4, "spins": "parallel", "J_meV": -2.1}, {"pair": "Ti–Ti", "distance_Å": 6.68, "neighbours": 4, "spins": "parallel", "J_meV": 8.4}, {"pair": "Ti–Ti", "distance_Å": 15.18, "neighbours": 8, "spins": "opposed", "J_meV": -0.41}]}, "ground_state": {"method": "r²SCAN", "program": "dft", "energy_above_hull_meV_per_atom": 15, "magnetic_order": "antiferromagnetic"}, "notes_on_the_results": {"notes": ["In this calculation it is a metal.", "All of one atom's couplings add up to: Ti +208 meV. In such a sum each counts as positive where it favours this order. The model fades them out between 12 and 24 Å, and each sum is of the faded ones, though the chief couplings are given whole. In the model, parallel spins lie 188 meV per spin above this order, with the structure held.", "In the model this order is stable against every small turn, so no spiral, canting or other order lies lower.", "In one direction its order has next to no stiffness, since its layers or chains are hardly coupled or since couplings cancel, and a lone layer or chain of such spins never quite orders. So the Monte Carlo's figure is only an estimate: the temperature at which the order spreads across the finite sample that was simulated, or across one of its layers. Whether and where the real crystal orders would depend on its anisotropy and on quantum fluctuations, which are left out.", "The magnons are from linear spin-wave theory without anisotropy. The long waves' speed in the slowest direction couldn't be settled. The higher magnons would be broadened by the electrons' spin flips.", "The response is on a k-mesh of 288 points, with a smearing of 0.1 eV.", "A metal's distant couplings converge slowly. In our test on 142 metals of up to 16 atoms, by the force theorem, a k-mesh 1.5 times as fine, with the couplings faded out by 36 Å, changed the mean-field temperature by a median 1%. It changed those stiffnesses and magnon speeds that we would give as values by a median 3%, and one in ten by over 14%, and it reversed the order's stability against small turns in 9 of the metals.", "The remaining notes are on the crystal's structure and ground state.", "Only some starts reach its moments, and DFT often gives such a metal moments that the real one lacks, so this one's may not be real."]}, "run_times": {"this_property": ["r²SCAN single point (16 atoms, 49 k-points, spin-polarised, light settings): 14 s on 4 vCPUs (AMD EPYC).", "r²SCAN single point with exchange couplings (16 atoms, 288 k-points, spin-polarised): 15 min on 8 vCPUs (Intel Xeon).", "UppASD, classical Heisenberg Monte Carlo temperature scan with the model's ground state and spin waves (2 spins and 378 couplings per cell, supercells of some thousands of spins): 5.3 min on 2 vCPUs (AMD EPYC).", "Together these used 2.2 vCPU-hours."]}}